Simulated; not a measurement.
{"formula": "TlTiF5", "space_group": "Imma", "property": "orbital make-up of the electronic states", "method": {"name": "r²SCAN, with Löwdin's projections of the states", "program": "our DFT code", "known_error": "In our tests on 61 crystals, our DFT code and VASP agreed within 0.05 eV on a centre and 1 point on a share nine times in ten, but another choice of orbitals often changes a share by 10 to 60% of itself, and typically moves a centre by 0.1 eV, or by 0.3 for an early metal's d and 0.7 for a metal's p."}, "notes": ["Our DFT code projects the states on free atoms' orbitals, made orthogonal by Löwdin's method, and our own script averages over energy, so counts and shares are approximate.", "A shell's centre is the mean energy of the middle 80% of its filled states, over all its element's atoms, and its marks are the means around their 10% and 90% points. Its count includes its share of the bonds, so a formally empty shell has one too.", "What a shell has below the lowest energy that is counted, as in the 2s bands of N, O and F, is left out, so its count can be short.", "Energies are from the valence-band top, and states are counted down to −12 eV, or −17 for Tl 6s. A shell may have gaps between its marks, so its centre is a mean and needn't be a level. Weight in a distant band can pull a mark far out, and the centre too.", "The shares of the highest filled and the lowest empty state are means over any states that are degenerate with them. Those within 0.3 eV can differ, since a flatter band nearby can outweigh that state.", "The rest of the states lies in shells that aren't named, such as most elements' outer s, or in no orbital, as between the atoms. Most metals' empty p shells aren't projected on, so their neighbours' counts and shares take in part of that weight.", "These states are calculated without spin–orbit coupling, which would split Tl 6p.", "The remaining notes are on the crystal's structure and ground state.", "The gap of a halide in r²SCAN is typically 25 to 35% too narrow, by our tests."], "values": {"filled_shells": {"Tl 6s": {"electrons_per_atom": 1.9, "centre_eV": -1.25, "lower_mark_eV": -4.4, "upper_mark_eV": -0.2}, "Tl 6p": {"electrons_per_atom": 0.3, "centre_eV": -3.3, "lower_mark_eV": -4.7, "upper_mark_eV": -1.4}, "Ti 3d": {"electrons_per_atom": 1.7, "centre_eV": -4.14, "lower_mark_eV": -5.4, "upper_mark_eV": -2.7}, "F 2p": {"electrons_per_atom": 5.5, "centre_eV": -3.04, "lower_mark_eV": -4.7, "upper_mark_eV": -1.8}}, "shares_within_0.3_eV_of_the_valence_band_top_percent": {"Tl 6s": 69, "F 2p": 27, "Ti 3d": 2, "Tl 6p": 1, "the rest": 1}, "shares_within_0.3_eV_of_the_conduction_band_bottom_percent": {"Ti 3d": 84, "F 2p": 13, "Tl 6p": 1, "the rest": 1}, "shares_of_the_highest_filled_state_percent": {"Tl 6s": 70, "F 2p": 30, "Tl 6p": 1}, "shares_of_the_lowest_empty_state_percent": {"Ti 3d": 86, "F 2p": 12, "Tl 6p": 1, "the rest": 1}}, "structure": {"cell": {"a": 7.669, "b": 7.974, "c": 7.892}, "sites": [["Tl", "4e", 0, 0.25, 0.7337], ["Ti", "4c", 0.25, 0.25, 0.25], ["F", "4e", 0, 0.25, 0.3023], ["F", "8g", 0.25, 0.0192, 0.25], ["F", "8i", 0.2033, 0.25, 0.0217]], "relaxed_in": "r²SCAN", "starting_structure": "a calculated one from the Alexandria database"}, "ground_state": {"method": "r²SCAN", "program": "our DFT code", "energy_above_hull_meV_per_atom": 23, "magnetic_order": "none"}, "notes_on_the_results": {"notes": ["The remaining notes are on the crystal's structure and ground state.", "The crystal lies 23 meV per atom above another structure of this formula, one from our own calculations in space group I2_12_12_1."]}, "run_times": {"this_property": ["Our DFT code, r²SCAN single point with density of states (14 atoms, 5×5×5 k-mesh, 10×10×10 k-mesh for the density of states): 27 s on 16 vCPUs (Intel Xeon)."]}}